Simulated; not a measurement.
{"formula": "Ba3TeO6", "space_group": "Fm-3m", "property": "band gap under pressure", "method": {"name": "r²SCAN, from cells of slightly less and more volume with the shape and atoms relaxed, at 0 K", "program": "dft", "known_error": "In our tests of r²SCAN on nine mostly stiff crystals without moments, the gap's dE/d ln V was on average 1.0 eV from the measured one and its dE/dP 7 meV per GPa, though a soft crystal's error per GPa can be many times that."}, "notes": ["The slopes leave out spin–orbit coupling, which can change them.", "The remaining notes are on the crystal's structure and ground state.", "The gap in r²SCAN is typically 20 to 30% too narrow, by our tests."], "caution": "Some of these results are doubtful; see the notes after them.", "values": {"gap_slope_with_pressure_meV_per_GPa": 91.8, "gap_slope_with_log_volume_eV": -9.4, "least_direct_gap_slope_with_log_volume_eV": -9.4, "hydrostatic_bulk_modulus_GPa": 102}, "structure": {"cell": {"a": 8.836}, "sites": [["Ba", "4a", 0, 0, 0], ["Ba", "8c", 0.25, 0.25, 0.25], ["Te", "4b", 0.5, 0.5, 0.5], ["O", "24e", 0.2819, 0, 0]], "relaxed_in": "r²SCAN", "starting_structure": "a calculated one from the Open Quantum Materials Database"}, "ground_state": {"method": "r²SCAN", "program": "dft", "energy_above_hull_meV_per_atom": 56, "band_gap_eV": 4.43, "band_gap_with_spin_orbit_eV": 4.43, "magnetic_order": "none"}, "notes_on_the_results": {"notes": ["With 2% less and more volume (steps of 0.02 in ln V), and the shape and atoms relaxed, the pressure changes by +2.15 and −1.95 GPa, which is a bulk modulus of 102 GPa.", "The r²SCAN gap changes by +191 meV when squeezed and by −185 meV when stretched, so dE/d ln V is −9.40 eV and dE/dP is 91.8 meV per GPa.", "The gap stays direct, so the least direct gap has nearly the same slope.", "In this method a strain lowers the structure's energy, so it is mechanically unstable, and these results are for it with its symmetry kept.", "The remaining notes are on the crystal's structure and ground state.", "The crystal lies 56 meV per atom above another structure of this formula, one built by analogy with a form of Sr₃TeO₆, in space group P-1."]}, "run_times": {"this_property": ["r²SCAN relaxation in a fixed cell, 3 runs (10 atoms, 6×6×6 k-mesh): from 11 s (2 steps) to 14 s (3 steps) on 4 vCPUs (Intel Xeon), summing to 38 s.", "r²SCAN single point with band energies, 3 runs (10 atoms, 4×4×4 k-mesh, bands at 22 k-points): 13 to 15 s each on 4 vCPUs (Intel Xeon), summing to 41 s.", "Together these used 5.3 vCPU-minutes."]}}